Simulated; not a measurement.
{"formula": "MnTe", "space_group": "P6_3/mmc", "property": "magnetocrystalline anisotropy and orbital moments", "method": {"name": "r²SCAN with spin–orbit coupling, in the projected form, by second variation, without the spins' canting", "program": "dft", "known_error": "On insulators with first-row d³ or high-spin d⁵ ions in our tests, it missed the measured anisotropy by up to 0.35 meV per magnetic atom. On eight of those in the DFT code, second variation missed by up to 0.13 meV, which was half of that crystal's measured value, and gave the wrong sign for one with a tiny anisotropy. r²SCAN has no unique form for spins that can tilt. On 60 random magnets with small cells, in the DFT code but with older PAW data and coarser k-meshes, the spin–orbit part in its multicollinear form, which we trust less, differed from the projected form's by a median of 21%, and had the other sign for 6."}, "notes": ["In the calculated order, spins are opposed in all of the Mn–Mn pairs at 3.31 Å and in none at 4.13 Å. The real crystal's pattern can be another.", "The anisotropy is for 0 K, and includes the dipolar energy. We haven't tested the orbital moments against measurements.", "The remaining notes are on the crystal's structure and ground state.", "A real form can lie above another if it is made at high pressure or temperature. DFT can also misrank two forms, as r²SCAN puts rutile above anatase, and hcp Co above bcc.", "With spin–orbit coupling a gap in r²SCAN is usually too narrow, so it needn't be nearer the real one than the gap without.", "r²SCAN can choose the wrong magnetic order, or give one to a crystal that really has none."], "caution": "Some of these results are doubtful; see the notes after them.", "values": {"anisotropy_constant_MJ_per_m3": -0.41, "anisotropy_energy_meV_per_magnetic_atom": -0.13, "easy_plane_at_right_angles_to": "c", "direction_is_clear_of_the_known_error": false, "orbital_moments_μB": {"spins along c": {"Mn": 0.029}, "spins along a": {"Mn": 0.03}}}, "structure": {"cell": {"a": 4.133, "c": 6.616}, "sites": [["Mn", "2a", 0, 0, 0], ["Te", "2c", "1/3", "2/3", 0.25]], "relaxed_in": "r²SCAN", "starting_structure": "a calculated one from the Materials Project"}, "measured": ["The measured direction of the moments is in the basal plane, by neutron diffraction (quoted by Kriegner et al., Nature Communications, 2016).", "A measured direction is that of the real order, which may not be the calculated one, and can change with temperature."], "ground_state": {"method": "r²SCAN", "program": "dft", "energy_above_hull_meV_per_atom": 48, "magnetic_order": "antiferromagnetic"}, "notes_on_the_results": {"notes": ["Spin–orbit coupling is added to the collinear state by second variation. In r²SCAN the spin moments within atomic spheres are Mn ±4.38 μB. Without spin–orbit coupling, and on a rough k-mesh, the gap is about 1.0 eV.", "The spins come out lying in the plane at right angles to c. Along c they cost 0.126 meV per magnetic atom more, so K = −0.41 MJ/m³, to within about 0.03 from the k-points and their smearing. In our tests on insulators semilocal functionals have missed by as much as this K, so which direction is easiest is in some doubt.", "In meV per magnetic atom, the energy along a less that along c is made of +0.019 from spin–orbit coupling in second variation and −0.145 from the dipolar fields between the atoms (without a sample's shape). Half the change in each element's spin–orbit energy is Mn −0.078, Te +0.092. That splits what two elements cause together equally between them, and would add up to the first part if second order were exact.", "Orbital moments are means over a site's atoms, projected on orthogonalised (Löwdin) atomic orbitals, in second variation, and positive where parallel to the atom's spin.", "The elements' parts nearly cancel, so second variation may be far off a self-consistent result.", "The dipolar part is summed over the spin density of the run without spin–orbit coupling. It leaves out each atom's field on itself, taking an atom to be all the points that lie nearest to it.", "In its projected form, r²SCAN sees the spin density only along the direction that is being tested, so a tilt of the spins away from that direction has no exchange field. Symmetry lets the spins cant when they lie along some of these directions. The projected form leaves out the energy of that canting, which can exceed the whole anisotropy, and reverse its sign. Second variation in the multicollinear form, which includes canting but can also give an ion a false anisotropy, above all one of spin ½, would make the whole energy along a less that along c −0.109 meV per magnetic atom, in place of −0.126.", "The finest k-mesh has 864 points, with a smearing of 0.05 eV. The directions are compared by their free energies at that smearing. The PAW data and the cutoff, of 528 eV, are the defaults of the DFT code.", "The remaining notes are on the crystal's structure and ground state.", "The crystal's relaxation began in space group Pnma with 8 atoms in the primitive cell, and ended within 0.03 Å of the higher symmetry of space group P6_3/mmc.", "The crystal lies 48 meV per atom above another structure of this formula, one from our own calculations in space group P4/nmm.", "Without a U, the gap in r²SCAN of a compound with moments on an open d shell can be several times too narrow."]}, "run_times": {"this_property": ["r²SCAN single point (8 atoms, 108 k-points, spin-polarised): 12 s on 4 vCPUs (Intel Xeon).", "NumPy and SciPy, dipolar sum over the spin density: 3 s on 4 vCPUs (Intel Xeon).", "r²SCAN single point with force-theorem magnetic anisotropy, continued from the converged state, 2 runs (8 atoms, 108 k-points, 864-point k-mesh for the non-self-consistent bands, spin-polarised): 2.6 to 3.6 min each on 4 vCPUs (Intel Xeon).", "Together these used 26 vCPU-minutes."]}}